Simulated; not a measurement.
{"step": "SiHOCH(CH3)2* → SiOCH(CH3)2* + H*", "face": "Ti₅Si₃(0001)", "about": "Part of a network of reactions for the thermal atomic layer deposition of Ti5Si3 on itself. The slab was cut from the crystal at rev-vdW-DF2's lattice (a = 7.444, c = 5.105 Å), and is 7.7 Å thick, with its lowest 53% of atoms held and Si and Ti outermost. In rev-vdW-DF2 it had the lowest surface energy of 13 endings of 3 low-index faces that aren't polar, each in its smallest cell, at chemical potentials midway between those of the film's equilibria with its two neighbouring solids. It's a magnet in rev-vdW-DF2, with up to 0.3 μB on an atom, and the learned potentials that proposed its structures take no spin. In rev-vdW-DF2's tests of this slab with Cl, CO and an adatom, a finer k-mesh than the energies' moved an energy of adsorption by up to 0.005 eV (0.2%), and more held layers by 0.08 eV (3.8%), where the percentages are of those energies' mean size. The moments lie in the slab's held underside, and the calculated crystal has none. They vary by a few μB a cell with the method and the k-mesh, at little cost in energy. r²SCAN+rVV10 would make the clean slab a stronger magnet, and 10 meV an atom lower than without spin, but that state isn't used.", "method": "Plane-wave PAW DFT in our DFT code. rev-vdW-DF2 made the structures and vibrations, from starts that learned potentials proposed, and r²SCAN+rVV10, optB88-vdW and RPBE are single points on those structures. optB88-vdW is close kin to rev-vdW-DF2, so their agreement shows little, and RPBE has no dispersion, so it binds large fragments too weakly. A star marks what is adsorbed. Each fragment is alone in its cell on a clean face, where a film that grows is crowded and rough. Energies are electronic, with no zero-point energy unless they say so. The slab is Ti54Si36, with its lowest 48 atoms held, in a cell of 1.44 nm² by 25 Å, with a dipole correction. Its k-mesh is 2×2 shifted for structures and 3×3 shifted for energies, which are extrapolated from a Gaussian smearing of 0.2 eV. Each energy had a search for lower electronic states. rev-vdW-DF2's also tested for a magnet, and the other methods have spin only where it found one. Wavenumbers are with the slab held still, so by the reduced mass the stretch of a bond to one of its atoms is too low, by up to about half where that atom is much the lighter. Reactants and products are each at their lowest found, and apart, from runs that aren't among those timed here. Atoms count as bonded within 1.22 times the sum of their covalent radii plus 0.1 Å, and hollows of different stacking aren't told apart.", "search": "The learned potential PET-MAD began 18 scans and 40 guesses with the bonds half made, and refined the lowest, which it also tried at 24 other places. Another learned potential climbed from 32 copies of the lowest tops. DFT tried 3 of the lowest paths, and a lower one may exist. Moves between sites and conformers are taken to be faster than the step. One calculator jumped between all these structures, which is the likely cause of any warning on its trajectory's energy.", "known_errors": ["Against 15 barriers of small molecules on Ru, Rh, Ir and NiAl, derived from measurements (three are those of functionals that match molecular beams, one of them RPBE), the mean absolute error was 0.41 eV (46% of the mean size) in rev-vdW-DF2, 0.50 (55%) in r²SCAN+rVV10, 0.35 (39%) in optB88-vdW and 0.16 (18%) in RPBE. On average rev-vdW-DF2 put the 7 from the gas 0.56 eV (77%) too low, the 5 splittings on the surface 0.29 eV (31%) too low and the 3 recombinations 0.28 eV (22%) too high. In rev-vdW-DF2, 29 differences between them of over 0.2 eV (0.87 on average) were 58% off, and 86% had the right sign. So rev-vdW-DF2 missed our pass mark (0.2 eV and 25%, with differences under 50% off and 85% right in sign). RPBE met it. Trends between faces are barely tested. No measured case had a halogen, a precursor or a large ligand, or was on Mo or a silicide.", "A random 162 steps were searched again on PET-MAD alone, about three times as hard and from another seed. In rev-vdW-DF2 its top was over 0.1 eV lower (about 14% of a typical barrier) in 24, and that much higher in 11. Only 10 of the lower ones were converged saddles that lead to the products, and those were at most 0.5 eV lower.", "As a test of the program alone, VASP made r²SCAN+rVV10 single points on the same structures for 1099 steps of smaller fragments without spin. Its barriers differed from our DFT code's by a mean 0.004 eV (0.6% of their mean size), and by at most 0.03."], "outcome": "The top is a saddle that was converged on DFT's forces, with a negative curvature along its mode. DFT relaxations from its two sides gave the structures before and after it. Those could stop at 0.05 eV/Å, so either may be a shelf and no true minimum.", "top_above_the_reactants_eV": {"rev-vdW-DF2": 0.69, "r²SCAN+rVV10": 0.75, "optB88-vdW": 0.73, "RPBE": 0.76, "range": "0.07 eV, 10% of their mean size (0.06 eV without RPBE)"}, "reaction_energy_eV": {"rev-vdW-DF2": -0.59, "r²SCAN+rVV10": -0.6, "optB88-vdW": -0.56, "RPBE": -0.52, "range": "0.08 eV, 14% of their mean size (0.04 eV without RPBE)", "signs": "agree"}, "rates": {"about": "By transition-state theory, at kT/h over the highest in free energy of the top and the two sides, with no tunnelling, diffusion or count of equivalent paths. Where two fragments meet, a constant is per site, and is to be multiplied by both coverages. The adsorbate's atoms vibrate harmonically on a rigid slab, with imaginary modes and those under 50 cm⁻¹ raised to that, which understates the entropy of what is loosely bound.", "°C": [200, 300, 400], "forward": {"rev-vdW-DF2_zero_point_change_to_the_top_eV": -0.07, "rev-vdW-DF2_prefactor_over_the_top_at_300_°C_per_s": "6.8e+12", "log10_rate_constant_per_s": {"rev-vdW-DF2": [6.2, 7.4, 8.3], "r²SCAN+rVV10": [5.5, 6.9, 7.8], "optB88-vdW": [5.7, 7.0, 7.9], "RPBE": [5.4, 6.8, 7.7], "range": [0.8, 0.6, 0.6], "range_without_RPBE": [0.7, 0.5, 0.5]}}, "backward": {"rev-vdW-DF2_zero_point_change_to_the_top_eV": -0.06, "rev-vdW-DF2_prefactor_over_the_top_at_300_°C_per_s": "3.9e+12", "log10_rate_constant_per_s": {"rev-vdW-DF2": [-0.5, 1.9, 3.5], "r²SCAN+rVV10": [-1.2, 1.2, 3.0], "optB88-vdW": [-0.7, 1.7, 3.4], "RPBE": [-0.5, 1.8, 3.5], "range": [0.7, 0.7, 0.5], "range_without_RPBE": [0.7, 0.7, 0.5]}}}, "in_rev-vdW-DF2": {"apart": {"SiHOCH(CH3)2*": "O to 1 Ti; Si to 3 Ti; H to 1 Ti", "SiOCH(CH3)2*": "O to 1 Ti; Si to 1 Si and 3 Ti", "H*": "H to 3 Ti"}, "along_the_path": {"before": {"eV_against_the_top_on_the_structures_mesh": -0.65, "parting_Si12–H13_Å": 1.59, "bonded": "O to 1 Ti; Si to 3 Ti; H to 1 Ti"}, "top": {"eV_against_the_top_on_the_structures_mesh": 0.0, "parting_Si12–H13_Å": 2.05, "bonded": "O to 1 Ti; Si to 3 Ti; H to 1 Si and 1 Ti"}, "after": {"eV_against_the_top_on_the_structures_mesh": -0.11, "parting_Si12–H13_Å": 2.56, "bonded": "O to 1 Ti; Si to 1 Si and 2 Ti; H to 1 Si and 2 Ti"}}, "at_the_top": {"bonds_to_the_slab_Å": {"O11–Ti(s)": [2.09], "Si12–Ti(s)": [2.46, 2.6, 2.71], "H13–Si(s)": [1.81], "H13–Ti(s)": [1.85]}, "own_bonds_Å": {"C1–C5": 1.52, "C5–C7": 1.52, "C5–O11": 1.47, "O11–Si12": 1.77}, "bader_charge_e": -1.12, "bader_charges_e": {"C1": 0.03, "C5": 0.43, "C7": 0.01, "O11": -1.33, "Si12": 0.19}, "work_function_eV": {"clean": 4.54, "with_it": 4.16}, "d_band_centre_of_the_bonded_atoms_when_clean_eV": 0.95, "moment_of_the_cell_μB": {"clean": 2.07, "with_it": 2.33}, "largest_move_of_a_slab_atom_Å": 0.23, "wavenumbers_cm-1": "158i 44 56 85 159 173 200 233 256 280 352 387 400 464 515 558 820 891 906 921 1077 1130 1154 1312 1324 1351 1367 1416 1426 1426 1438 1450 2925 2939 2944 3009 3012 3013 3017", "structure_Å": "C1 0.00 0.00 3.66; H2 -0.60 -0.54 2.91; H3 -0.66 0.66 4.24; H4 0.45 -0.74 4.34; C5 1.09 0.81 2.99; H6 1.75 0.15 2.40; C7 1.93 1.63 3.96; H8 2.70 2.21 3.43; H9 2.43 0.95 4.66; H10 1.30 2.32 4.53; O11 0.43 1.67 2.00; Si12 0.65 3.40 1.67; H13 -1.18 2.79 0.98; Ti(s) 0.28 1.50 -0.07; Ti(s) -1.15 4.25 -0.15; Ti(s) 1.96 4.38 -0.17; Si(s) -2.30 1.93 -0.17"}}, "doubts": ["Some of these results are doubtful; see the notes after them."], "notes_on_the_results": {"doubts": ["SiHOCH(CH3)2* has no spin in r²SCAN+rVV10, which would make the slab a stronger magnet. Its energy includes rev-vdW-DF2's change with spin less the clean slab's, of -0.01 eV.", "SiHOCH(CH3)2* had the program's warning on its electronic state: unconfirmed state.", "SiOCH(CH3)2* has no spin in r²SCAN+rVV10, which would make the slab a stronger magnet. Its energy includes rev-vdW-DF2's change with spin less the clean slab's, of -0.01 eV.", "SiOCH(CH3)2* had the program's warning on its electronic state: unconfirmed state.", "H* has no spin in r²SCAN+rVV10, which would make the slab a stronger magnet. Its energy includes rev-vdW-DF2's change with spin less the clean slab's, of -0.03 eV.", "H* had the program's warning on its electronic state: changed order, unconfirmed state.", "The top has no spin in r²SCAN+rVV10, which would make the slab a stronger magnet. Its energy includes rev-vdW-DF2's change with spin less the clean slab's, of -0.01 eV.", "The top had the program's warning on its electronic state: unconfirmed state."]}, "run_times": ["a search for a fragment's poses with the learned potential PET-MAD (103 atoms): 740 s on 16 vCPUs (Intel Xeon).", "a search for a step's saddles with the learned potential PET-MAD (103 atoms): 1,871 s on 16 vCPUs (Intel Xeon).", "rev-vdW-DF2 search for a saddle and its ends in our DFT code, with the learned potential PET-MAD choosing the steps, 2 runs (103 atoms): 2,935 to 6,352 s each on 16 vCPUs (Intel Xeon).", "rev-vdW-DF2 relaxation of a slab in our DFT code (90 atoms): 360 s on 16 vCPUs (AMD EPYC).", "rev-vdW-DF2 single point on a slab in our DFT code, with a search for lower electronic states, 4 runs (90 to 103 atoms): 38 to 9,352 s each on 16 vCPUs (AMD EPYC, Intel Xeon).", "r²SCAN+rVV10 single point on a slab in our DFT code, with a search for lower electronic states, 2 runs (90 to 103 atoms): 334 to 872 s each on 16 vCPUs (Intel Xeon).", "optB88-vdW single point on a slab in our DFT code, with a search for lower electronic states (90 atoms): 889 s on 16 vCPUs (AMD EPYC).", "RPBE single point on a slab in our DFT code, with a search for lower electronic states (90 atoms): 1,175 s on 16 vCPUs (AMD EPYC).", "searches for saddles and their ends with a learned potential, and not DFT (103 atoms): 29 s on one shared H100.", "rev-vdW-DF2 single point on a slab in our DFT code, with a search for lower electronic states (103 atoms): 873 s on 32 vCPUs (AMD EPYC).", "optB88-vdW single point on a slab in our DFT code, with a search for lower electronic states (103 atoms): 848 s on 32 vCPUs (Intel Xeon).", "RPBE single point on a slab in our DFT code, with a search for lower electronic states (103 atoms): 442 s on 32 vCPUs (AMD EPYC).", "rev-vdW-DF2 force constants of an adsorbate by finite differences in our DFT code, 3 runs (103 atoms): 1,190 to 2,125 s each on 16 vCPUs (Intel Xeon)."]}